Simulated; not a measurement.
{"property": "hyperfine couplings of a paramagnetic defect, as ESR and ENDOR would see them", "host": "monoclinic HfO₂", "formula": "HfO2", "defect": "an interstitial H next to an interstitial N", "symbol": "H_i–N_i", "charge": -1, "spin_S": "1/2", "method": "Every coupling is calculated by DFT, and not measured, in the plane-wave PAW program VASP 6.6.1 (a patched build), with the tensors as in Szász, Hornos, Marsman and Gali (Phys. Rev. B 88, 075202). Each is under its method's name: the screened hybrid HSE06; DD-PBE0, an unscreened hybrid with a share of 1/ε∞ = 0.22 of exact exchange (with ε∞ from r²SCAN in our DFT code); the meta-GGA r²SCAN; or the GGA PBEsol. With less exact exchange a trapped carrier tends to spread further. The cell has 144 sites, on r²SCAN's lattice from our DFT code, with the Γ point alone, a cutoff of 400 eV and the PAW files H, Hf_sv, N and O. The starting structure and the spin came from an earlier search over sites, shapes and spins, in r²SCAN and HSE06 in our DFT code. HSE06 relaxed it at that spin, aiming at forces under 0.05 eV/Å. Each method was then made self-consistent at that one structure and spin, from HSE06's orbitals. The contact term includes VASP's perturbative term for the core's polarisation at N and O, which VASP finds with a GGA's potential in every method. It leaves out the frozen core's polarisation at Hf. No quadrupole coupling is given for Hf, as the field gradient there depends too much on the PAW file or on spin–orbit coupling. The calculation is scalar-relativistic, with no spin–orbit coupling, and so has no g shift and no orbital term. It has no vibrations either. Nuclear spins, moments and abundances are from EasySpin's table, after Stone (IAEA INDC(NDS)-0658 and 0650).", "lab_check": "For nuclei other than transition-metal guests' own, the method passed its check against 73 measured couplings of 45 centres: HSE06's median error in a coupling's size was 7%, with 65 within 30%. DD-PBE0's was 7%, r²SCAN's 10% and PBEsol's 19%. HSE06's median error in 16 measured quadrupole couplings' sizes was 8%, and 58 of 71 centres had the point group of their source's model. Signs weren't checked, and many of the measured values were read from abstracts or from others' tables. Another 8 measured centres have no finished calculation.", "known_error": "In tests in HSE06 on a few centres, the largest coupling of the atom with the most spin changed by up to 7% in a cell twice as large (5 centres, in SiC, AlN, Si₃N₄ and HfO₂), by up to 3% with a higher cutoff and finer grids (9 centres), and by under 1% when relaxed further (10). In the first two of those tests, weaker couplings changed by up to 11% and 6%. All of those were at the Γ point. For five more centres in smaller cells of InGaZnO₄, In₂O₃ and ZnO, three of them at a mean-value point, the higher cutoff and finer grids changed none by over 4%. In narrower gaps the spin reaches further, and the errors are larger: for Se⁺ in Si, in PBEsol, 512 sites on a mesh changed the nearest Si's coupling by about 20%, and a weaker one by over a factor of two. Each PAW file was tested on a few small radicals or free ions, against all-electron X2C in PySCF in the same functional, with the coupling's operator by our own code. Each isotope below has VASP's error in a for the worst test with s-like spin, and for the worst with pure p or d spin, whose a comes from polarisation alone, where there was such a test. Those errors are percentages of the all-electron HSE06 value, and a positive one lies on the side away from zero. With p or d spin, much of r²SCAN's and PBEsol's difference from HSE06 in a is this error in the core's treatment, so b and the atoms' spins compare the functionals more fairly. The field gradients weren't tested in that way. Quadrupole couplings of B, Zn, Ga, Ge and In may be somewhat off. Searching 61 defects again, with three times the random moves, found a lower state at 7 of their 183 stable charges (4%).", "definitions": "Couplings are for H = S·A·I, with the state's whole spin S, and include the sign of the isotope's magnetic moment. The isotropic part a is the contact term. The axial part b is half of the dipolar principal value of largest size, so an axial tensor has a + 2b along its axis and a − b across it. At g = 2, 28.0 MHz splits a line by 1 mT. Vzz is the electric field gradient's principal value of largest size, and η is |Vxx − Vyy|/|Vzz|. In the methods other than HSE06, b and Vzz are from the principal values whose axes lie nearest to HSE06's. An atom's spin is the net spin, in electrons, of all the space that is nearer to it than to any other atom, so a vacancy's is shared among its neighbours. The parts by angular momentum are those within its PAW sphere, which misses much of a diffuse orbital and can take in some of a neighbour's. Places are in Å from the defect's middle. They and the axes are in the Cartesian frame of the primitive cell below. A small v is a vacancy.", "notes": ["In the search this charge was never the lowest, at any Fermi level in the gap, so it would be seen only out of equilibrium, as after light or irradiation."], "structure_in_HSE06": {"in_words": "One N lies between the sites, with 1 H at 1.01 Å, 4 O at 2.06 to 2.58 Å and 3 Hf at 2.21 to 2.32 Å. One H lies between the sites, with 1 N at 1.01 Å and 4 O at 1.88 to 2.26 Å. Those two atoms are 1.01 Å apart.", "atoms_as_element_x_y_z_spin": ["N -0.23 -0.32 -0.32 0.55", "H 0.23 0.32 0.32 0.02", "O 1.21 1.28 1.60 0.00", "O -0.83 -1.41 1.32 0.34", "O 1.72 1.24 -1.01 0.02", "Hf -2.20 0.10 0.60 -0.01", "O -1.28 1.92 0.01 0.01", "Hf 0.55 -2.42 0.11 0.01", "Hf 0.93 -0.30 -2.33 0.03", "O -0.01 -2.10 -1.97 0.00", "Hf 0.56 2.80 0.19 0.00", "Hf 2.81 0.15 0.62 0.00", "Hf 0.15 -0.33 2.89 0.00", "O 1.70 -1.35 1.83 0.00", "O -0.73 0.85 -2.71 0.02", "O 2.23 -1.35 -0.79 0.00", "O -1.51 0.80 2.47 0.00", "O -2.94 -1.36 -0.79 0.00"]}, "spin_on_all_atoms_by_element": {"HSE06": {"H": 0.02, "Hf": 0.02, "N": 0.55, "O": 0.4}, "DD-PBE0": {"H": 0.02, "Hf": 0.02, "N": 0.55, "O": 0.41}, "r²SCAN": {"H": 0.02, "Hf": 0.03, "N": 0.55, "O": 0.41}, "PBEsol": {"H": 0.02, "Hf": 0.04, "N": 0.5, "O": 0.44}}, "isotopes": {"¹⁴N": {"I": "1", "γ/2π_MHz/T": 3.078, "Q_barn": 0.02044, "natural_abundance_percent": 99.632, "tests_on_radicals": {"with s-like spin": {"all_electron_a_in_HSE06_MHz": 127, "VASP's_error_percent": {"HSE06": 2, "r²SCAN": 13, "PBEsol": 5}}, "with pure p spin": {"all_electron_a_in_HSE06_MHz": 26.2, "VASP's_error_percent": {"HSE06": 6, "r²SCAN": 67, "PBEsol": 22}}, "VASP's_error_in_b_in_HSE06_percent": 3}}, "¹H": {"I": "1/2", "γ/2π_MHz/T": 42.577, "natural_abundance_percent": 99.9885, "tests_on_radicals": {"with s-like spin": {"all_electron_a_in_HSE06_MHz": 1440, "VASP's_error_percent": {"HSE06": 0, "r²SCAN": 1, "PBEsol": 0}}}}, "¹⁷O": {"I": "5/2", "γ/2π_MHz/T": -5.774, "Q_barn": -0.0256, "natural_abundance_percent": 0.038, "tests_on_radicals": {"with s-like spin": {"all_electron_a_in_HSE06_MHz": -275, "VASP's_error_percent": {"HSE06": 3, "r²SCAN": 15, "PBEsol": 6}}, "with pure p spin": {"all_electron_a_in_HSE06_MHz": -58.8, "VASP's_error_percent": {"HSE06": 5, "r²SCAN": 69, "PBEsol": 19}}, "VASP's_error_in_b_in_HSE06_percent": 2}}, "¹⁷⁷Hf": {"I": "7/2", "γ/2π_MHz/T": 1.728, "Q_barn": 3.37, "natural_abundance_percent": 18.6, "tests_on_radicals": {"with pure d spin": "none", "with s-like spin": {"all_electron_a_in_HSE06_MHz": 511, "VASP's_error_percent": {"HSE06": 10, "r²SCAN": 10, "PBEsol": 12}}, "VASP's_error_in_b_in_HSE06_percent": -7}}}, "about_the_shells": "No symmetry was imposed on the runs. The approximate point group has those of the crystal's operations that keep the nearby atoms within 0.07 Å (0.2 Å in a flexible network, if its bonds match), and the main spins and their couplings within 15%, in HSE06 or on a mesh if one was run. Spins and tensors are averaged over it, since the supercell and its k-point often have less symmetry than the defect. Where they split like nuclei by more than that, the group found is too low. A shell is the nuclei of one element that lie about as far from the defect's middle and whose principal values match within about 5% of the largest, by symmetry or by chance. Its values are their mean, and its place, neighbours and axis are those of one of them. Only the defect's own atoms, those with the most spin and the most strongly coupled are given, and none that lies nearly as close to the defect's image in the next cell. The values are for one frozen structure, whose spin can be gathered on fewer atoms than ESR finds. A real centre that hops or tunnels between like distortions shows their average, and one on another of the host's sites may differ.", "approximate_point_group": "C1", "shells": [{"nucleus": "¹⁴N", "count": 1, "role": "the defect's own and the one with the most spin in HSE06", "place_Å": "-0.23 -0.32 -0.32", "neighbours": "1 H at 1.01 Å and 3 Hf at 2.21 to 2.32 Å", "spin_on_each_atom": {"HSE06": 0.554, "DD-PBE0": 0.549, "r²SCAN": 0.546, "PBEsol": 0.497}, "spin_in_its_sphere_in_HSE06": {"s": 0.017, "p": 0.405}, "isotropic_a_MHz": {"HSE06": 27.1, "DD-PBE0": 26.0, "r²SCAN": 42.7, "PBEsol": 21.6}, "core's_part_of_a_in_HSE06_MHz": -30.6, "axial_b_MHz": {"HSE06": 30.3, "DD-PBE0": 30.1, "r²SCAN": 30.5, "PBEsol": 26.6}, "principal_values_in_HSE06_MHz": [87.7, -3.71, -2.61], "axis_of_b_in_HSE06": "-0.18 -0.69 0.70", "quadrupole_coupling_eQVzz/h_MHz": {"HSE06": -2.92, "DD-PBE0": -2.9, "r²SCAN": -2.92, "PBEsol": -2.51}, "η_in_HSE06": 0.97}, {"nucleus": "¹H", "count": 1, "role": "the defect's own", "place_Å": "0.23 0.32 0.32", "from_the_nearest_atom_with_the_most_spin_Å": 1.01, "neighbours": "1 N at 1.01 Å and 2 Hf at 2.45 to 2.51 Å", "spin_on_each_atom": {"HSE06": 0.022, "DD-PBE0": 0.023, "r²SCAN": 0.021, "PBEsol": 0.023}, "spin_in_its_sphere_in_HSE06": {"s": -0.009, "p": 0.005}, "isotropic_a_MHz": {"HSE06": -36.8, "DD-PBE0": -35.8, "r²SCAN": -38.1, "PBEsol": -28.3}, "axial_b_MHz": {"HSE06": 21.1, "DD-PBE0": 20.9, "r²SCAN": 20.9, "PBEsol": 18.9}, "principal_values_in_HSE06_MHz": [-73.9, -41.9, 5.36], "axis_of_b_in_HSE06": "0.44 0.67 0.60"}, {"nucleus": "¹⁷O", "count": 1, "place_Å": "-0.83 -1.41 1.32", "from_the_nearest_atom_with_the_most_spin_Å": 2.06, "neighbours": "1 N at 2.06 Å, 3 Hf at 2.09 to 2.15 Å and 1 H at 2.26 Å", "spin_on_each_atom": {"HSE06": 0.335, "DD-PBE0": 0.335, "r²SCAN": 0.328, "PBEsol": 0.334}, "spin_in_its_sphere_in_HSE06": {"s": 0.009, "p": 0.296}, "isotropic_a_MHz": {"HSE06": -57.9, "DD-PBE0": -55.1, "r²SCAN": -72.2, "PBEsol": -38.3}, "core's_part_of_a_in_HSE06_MHz": 50.4, "axial_b_MHz": {"HSE06": -58.2, "DD-PBE0": -58.1, "r²SCAN": -56.9, "PBEsol": -55.5}, "principal_values_in_HSE06_MHz": [-174, 0.54, 0.17], "axis_of_b_in_HSE06": "-0.34 -0.53 0.78", "quadrupole_coupling_eQVzz/h_MHz": {"HSE06": -3.02, "DD-PBE0": -3.04, "r²SCAN": -2.9, "PBEsol": -3.07}, "η_in_HSE06": 0.44}, {"nucleus": "¹⁷⁷Hf", "count": 1, "place_Å": "0.93 -0.30 -2.33", "from_the_nearest_atom_with_the_most_spin_Å": 2.32, "neighbours": "7 O at 2.05 to 2.36 Å and 1 N at 2.32 Å", "spin_on_each_atom": {"HSE06": 0.028, "DD-PBE0": 0.029, "r²SCAN": 0.028, "PBEsol": 0.032}, "spin_in_its_sphere_in_HSE06": {"s": 0.001, "p": 0.003, "d": 0.023}, "isotropic_a_MHz": {"HSE06": 37.0, "DD-PBE0": 37.1, "r²SCAN": 34.8, "PBEsol": 37.0}, "axial_b_MHz": {"HSE06": 4.79, "DD-PBE0": 4.82, "r²SCAN": 4.53, "PBEsol": 4.71}, "principal_values_in_HSE06_MHz": [46.6, 32.3, 32.2], "axis_of_b_in_HSE06": "-0.53 0.06 0.84"}, {"nucleus": "¹⁷⁷Hf", "count": 1, "place_Å": "-2.20 0.10 0.60", "from_the_nearest_atom_with_the_most_spin_Å": 2.21, "neighbours": "7 O at 2.12 to 2.30 Å, 1 N at 2.21 Å and 1 H at 2.45 Å", "spin_on_each_atom": {"HSE06": -0.011, "DD-PBE0": -0.01, "r²SCAN": -0.01, "PBEsol": -0.007}, "spin_in_its_sphere_in_HSE06": {"s": -0.001, "p": -0.001, "d": -0.009}, "isotropic_a_MHz": {"HSE06": -24.0, "DD-PBE0": -23.4, "r²SCAN": -23.1, "PBEsol": -20.2}, "axial_b_MHz": {"HSE06": -0.52, "DD-PBE0": -0.51, "r²SCAN": -0.53, "PBEsol": -0.45}, "principal_values_in_HSE06_MHz": [-25.1, -23.8, -23.2], "axis_of_b_in_HSE06": "0.78 -0.62 -0.10"}, {"nucleus": "¹⁷⁷Hf", "count": 1, "place_Å": "0.55 -2.42 0.11", "from_the_nearest_atom_with_the_most_spin_Å": 2.28, "neighbours": "7 O at 2.05 to 2.33 Å and 1 N at 2.28 Å", "spin_on_each_atom": {"HSE06": 0.005, "DD-PBE0": 0.006, "r²SCAN": 0.007, "PBEsol": 0.013}, "spin_in_its_sphere_in_HSE06": {"s": -0.001, "p": 0.001, "d": 0.005}, "isotropic_a_MHz": {"HSE06": -19.2, "DD-PBE0": -18.4, "r²SCAN": -17.7, "PBEsol": -12.3}, "axial_b_MHz": {"HSE06": 2.06, "DD-PBE0": 2.09, "r²SCAN": 2.07, "PBEsol": 2.28}, "principal_values_in_HSE06_MHz": [-21.5, -21.2, -15.1], "axis_of_b_in_HSE06": "-0.03 0.83 -0.56"}, {"nucleus": "¹⁷O", "count": 1, "place_Å": "-1.09 -1.70 3.72", "from_the_nearest_atom_with_the_most_spin_Å": 4.36, "neighbours": "3 Hf at 2.03 to 2.06 Å", "spin_on_each_atom": {"HSE06": 0.021, "DD-PBE0": 0.021, "r²SCAN": 0.025, "PBEsol": 0.031}, "spin_in_its_sphere_in_HSE06": {"s": 0.001, "p": 0.018}, "isotropic_a_MHz": {"HSE06": -9.58, "DD-PBE0": -9.59, "r²SCAN": -11.4, "PBEsol": -9.89}, "core's_part_of_a_in_HSE06_MHz": 2.92, "axial_b_MHz": {"HSE06": -3.74, "DD-PBE0": -3.83, "r²SCAN": -4.33, "PBEsol": -5.11}, "principal_values_in_HSE06_MHz": [-17.1, -5.91, -5.79], "axis_of_b_in_HSE06": "-0.12 0.09 0.99", "quadrupole_coupling_eQVzz/h_MHz": {"HSE06": -1.15, "DD-PBE0": -1.12, "r²SCAN": -1.02, "PBEsol": -0.88}, "η_in_HSE06": 0.86}, {"nucleus": "¹⁷O", "count": 1, "place_Å": "1.72 1.24 -1.01", "from_the_nearest_atom_with_the_most_spin_Å": 2.58, "neighbours": "4 Hf at 2.10 to 2.28 Å and 1 H at 2.20 Å", "spin_on_each_atom": {"HSE06": 0.016, "DD-PBE0": 0.017, "r²SCAN": 0.018, "PBEsol": 0.019}, "spin_in_its_sphere_in_HSE06": {"s": 0.001, "p": 0.012}, "isotropic_a_MHz": {"HSE06": -9.84, "DD-PBE0": -9.74, "r²SCAN": -11.0, "PBEsol": -9.12}, "core's_part_of_a_in_HSE06_MHz": 1.95, "axial_b_MHz": {"HSE06": -2.82, "DD-PBE0": -2.84, "r²SCAN": -3.07, "PBEsol": -3.08}, "principal_values_in_HSE06_MHz": [-15.5, -7.06, -6.98], "axis_of_b_in_HSE06": "0.85 0.46 -0.28", "quadrupole_coupling_eQVzz/h_MHz": {"HSE06": -1.05, "DD-PBE0": -1.05, "r²SCAN": -1.06, "PBEsol": -1.0}, "η_in_HSE06": 0.38}], "agreement_between_methods": {"about": "Each is against HSE06. The overlap is 1 − Σ|s − s′|/Σ(|s| + |s′|) over all atoms, and is 1 where their spins are the same. The counts and the mean are over the shells above that have a principal value of 5 MHz or more in HSE06, and the mean is of the changes' sizes, in the principal value whose axis lies nearest to that of HSE06's largest. DD-PBE0 has nearly HSE06's share of exact exchange in this host, so their agreement is little test.", "DD-PBE0": {"overlap_of_the_atoms'_spins": 1.0, "shells_with_the_same_sign_of_a": "8 of 8", "same_strongest_shell": true, "mean_change_in_the_largest_principal_value_percent": 2}, "r²SCAN": {"overlap_of_the_atoms'_spins": 0.98, "shells_with_the_same_sign_of_a": "8 of 8", "same_strongest_shell": true, "mean_change_in_the_largest_principal_value_percent": 9}, "PBEsol": {"overlap_of_the_atoms'_spins": 0.94, "shells_with_the_same_sign_of_a": "8 of 8", "same_strongest_shell": true, "mean_change_in_the_largest_principal_value_percent": 14}}, "host_crystal": {"space_group": "P2_1/c", "primitive_cell_Å": ["5.1136 0.0000 -0.0068", "0.0000 5.1816 0.0000", "-0.8647 0.0000 5.2237"], "supercell_matrix": [[-1, 2, -1], [1, 2, 1], [2, -1, -1]], "nearest_image_Å": 12.4}, "run_times": ["a rough start in PBEsol or PBEsol+U, an HSE06 relaxation, and the couplings in HSE06 and then in the three other methods, in VASP (146 atoms): 5,321 s on 16 vCPUs (Intel Xeon)."]}